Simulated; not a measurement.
{"formula": "LiSnSbCl6", "space_group": "P312", "property": "electric field gradients and quadrupole couplings", "method": {"name": "r²SCAN+rVV10", "program": "dft", "known_error": "In our tests on 74 crystals, 83 quadrupole couplings of various elements lay typically 10% from the measured ones, and within 25% four times in five, though small ones can be far off."}, "notes": ["The gradients are for atoms at rest. Vzz is the tensor's principal value of largest size. A coupling is the size of eQVzz/h, for the isotope's tabulated quadrupole moment Q (Stone, IAEA, INDC(NDS)-0833, 2021).", "Spin–orbit coupling is left out, which can move the gradients at and beside Sn and Sb. In our tests it moved some heavy elements' by next to nothing, and Bi's in Bi₂Se₃ by over half.", "The remaining notes are on the crystal's structure and ground state.", "The gap of a halide in r²SCAN+rVV10 is typically 25 to 35% too narrow, by our tests.", "With spin–orbit coupling a gap in r²SCAN+rVV10 is usually too narrow, so it needn't be nearer the real one than the gap without."], "structure": {"cell": {"a": 6.624, "c": 6.169}, "sites": [["Li", "1a", 0, 0, 0], ["Sn", "1d", "1/3", "2/3", 0.5], ["Sb", "1e", "2/3", "1/3", 0], ["Cl", "6l", 0.3223, 0.0145, 0.2407]], "relaxed_in": "r²SCAN+rVV10", "starting_structure": "a calculated one from the Alexandria database"}, "values": {"sites": {"Li": {"Vzz_1e21_V_per_m2": -0.013, "asymmetry": 0.0, "isotope": "7Li", "quadrupole_coupling_size_MHz": 0.013, "highest_NQR_line_MHz": 0.006}, "Sn": {"Vzz_1e21_V_per_m2": 0.081, "asymmetry": 0.0}, "Sb": {"Vzz_1e21_V_per_m2": 1.2, "asymmetry": 0.0, "isotope": "121Sb", "quadrupole_coupling_size_MHz": 15.7, "highest_NQR_line_MHz": 4.71}, "Cl": {"Vzz_1e21_V_per_m2": 11.1, "asymmetry": 0.67, "Vzz_axis": "at 80° to its shortest bond (to Li)", "isotope": "35Cl", "quadrupole_coupling_size_MHz": 22.0, "highest_NQR_line_MHz": 11.8}}}, "ground_state": {"method": "r²SCAN+rVV10", "program": "dft", "energy_above_hull_meV_per_atom": 53, "magnetic_order": "none"}, "notes_on_the_results": {"notes": ["By Löwdin's projections, Cl's p orbital along the axis of Vzz holds 1.67 electrons, and the two across it 1.90 each on average. These counts move charge from anions to cations, so they compare only between sites with like neighbours, and to about 0.03 electron. In our tests such counts followed large changes of a gradient, but not always those of about 10%."]}, "run_times": {"this_property": ["r²SCAN+rVV10 single point with electric field gradients (9 atoms, 192 k-points): 26 s on 4 vCPUs (Intel Xeon).", "r²SCAN+rVV10 single point (9 atoms, 192 k-points): 30 s on 4 vCPUs (Intel Xeon).", "Together these used 3.7 vCPU-minutes."]}}